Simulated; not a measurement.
{"material": "amorphous SiO₂/largely crystalline HfO₂ with an oxide layer of 50% Sr and 50% Y", "family": "dipole layers between amorphous silica and largely crystalline hafnia", "design": {"dopant": "Sr", "codopant": "Y", "share": 50}, "added_cations_1e14_per_cm2": {"Sr": 3.63, "Y": 3.63}, "method": "Learned potentials made this structure. NEP89 quenched the two films, and PET-MAD relaxed them, and then, with every mass set to 25 u, melted the middle of the stack at 5000 K, held it at 3200 K for 4.5 ps, cooled it to 1400 K in 9 ps and then to 100 K, and relaxed it. r²SCAN at 500 eV (PAW, Γ point, dipole correction) then relaxed it for up to 12 steps, towards 0.12 eV/Å. Atoms tagged 0 stayed where the potentials put them, and those tagged 2 moved as one body. The undoped stacks' and crystalline oxides' values were calculated beforehand in the DFT code, with the same PAW files. A threshold shift is the vacuum step of a blank, which is the same stack with a layer of HfO₂, less this stack's.", "check_against_measurements": "This method missed its check: for six elements, differences between mean shifts were 0.32 V off, where 0.25 was allowed and predicting no change gives 0.44. That supports a large change's direction, and not its size. The other quantities are unchecked. Measured with Sr alone, in other stacks: the most negative of five caps of unknown dose (Kirsch et al., Applied Physics Letters, 2008), whose shifts were 0.25 to 0.6 V in size (Sivasubramani et al., VLSI Symposium 2007). Measured with Y alone, in other stacks: −0.14 V for 0.1 nm of its oxide, and −0.22 V for 0.7 nm (Zheng et al., IEEE Transactions on Electron Devices, 2022).", "limits": "There is no silicon channel, gate metal or fixed charge, and the layer was put at the interface by hand. The potentials have no explicit long-range electrostatics. PET-MAD's energies favour large dipoles more than r²SCAN's do, so it probably exaggerates differences between layers. The slab's free faces can set its gap. The melt's height is fixed by an assumed volume for each oxide, which the added thickness mostly repeats.", "note": "This is one small glass. Its step scatters from glass to glass by 0.6 to 1.2 V, depending on the layer, so only the mean of many is a prediction. A state's shares are as the DFT code divides it among the atoms, and another division would give other shares.", "zero_of_the_shifts": "The blank only adds HfO₂ to HfO₂, which should shift nothing, yet its vacuum step lies 0.26 ± 0.05 V from that of the stack with no layer, for an unknown cause. So the zero of these shifts is unsure by about that much, and those from the blank were mostly more negative than the measured ones.", "threshold_shift_of_all_cells_V": {"mean": -0.611, "standard_error": 0.078, "cells": 128, "mean_from_the_stack_with_no_layer": -0.346}, "r2SCAN": {"vacuum_step_hafnia_less_silica_eV": 0.26, "slab_gap_eV": 3.598, "highest_filled_state_shares": {"O": 0.95, "Si": 0.0, "Hf": 0.05, "Y": 0.0, "Sr": 0.0}, "lowest_empty_state_shares": {"O": 0.66, "Si": 0.12, "Hf": 0.02, "Y": 0.07, "Sr": 0.13}, "threshold_shift_V": -1.611, "largest_force_left_eV_per_angstrom": 1.217, "dopants": {"Sr": {"effective_coordination_number": 4.35, "oxygen_bond_angstrom": 2.452, "share_of_its_oxygens_on_Si": 0.4, "share_of_its_oxygens_on_Hf": 0.6}, "Y": {"effective_coordination_number": 4.58, "oxygen_bond_angstrom": 2.194, "share_of_its_oxygens_on_Si": 0.5, "share_of_its_oxygens_on_Hf": 0.56}}, "Si_O_Si_bridges": 43, "oxygens_on_one_Si": 10, "O_O_bonds": 0}, "structure_from_the_learned_potentials": {"cell_angstrom": [10.5, 10.5, 29.0], "elements": "O O O O Si O O Si O Si O Si O O O O O Si Si O O Si Si Si O Si O O O Si O O O Si Si O O O Si O Si O O Si O Si O O Si O O O O O Si O O O O O O Si O Si Si O O O Si O O Si O O Hf O O O O O Hf O Hf Hf O O O Hf Hf O Hf Hf O O Hf Hf O O O O O O O O O Hf O O Hf Hf O O O O O O O Hf O O O Hf Hf Hf O Hf Hf O O O Hf O O O Hf O O O Hf O Hf O Hf O Y Y O Sr O Sr Sr O O O O O Sr O O Y O Y", "tags": "111010101100111010101010011111110101000001110000000000011001110011110001112212122212112122222111111122121221212212112121112111222212211221112122111111111111111111", "positions_angstrom": [[5.073, 3.707, 10.482], [9.946, 6.267, 11.753], [9.88, 2.564, 12.113], [5.884, 2.443, 5.51], [0.262, 1.68, 13.236], [0.564, 1.267, 5.425], [5.147, 9.318, 12.068], [8.22, 1.629, 8.31], [8.793, 5.962, 9.315], [4.178, 5.115, 10.458], [4.979, 0.571, 7.276], [3.121, 4.092, 7.693], [7.083, 7.031, 13.254], [0.854, 6.194, 14.08], [5.33, 9.058, 9.032], [8.508, 2.124, 5.271], [0.776, 9.278, 10.058], [9.2, 8.319, 5.888], [1.412, 8.118, 9.057], [8.0, 7.351, 5.282], [2.765, 10.164, 11.641], [5.835, 0.018, 8.529], [7.913, 8.089, 14.213], [1.862, 1.843, 8.788], [3.276, 1.653, 5.642], [4.372, 7.738, 9.059], [8.614, 2.158, 9.8], [3.285, 4.94, 9.092], [3.582, 5.425, 11.875], [0.125, 7.123, 13.009], [10.425, 4.206, 10.167], [0.774, 6.685, 9.472], [7.012, 6.582, 7.559], [10.135, 5.793, 10.192], [3.934, 6.487, 6.18], [1.255, 8.183, 12.418], [9.583, 1.3, 7.507], [5.411, 6.386, 5.486], [4.66, 1.943, 6.46], [0.157, 7.94, 5.238], [6.974, 6.236, 5.957], [0.396, 0.219, 12.441], [3.198, 1.933, 9.692], [10.001, 2.676, 10.494], [1.915, 0.639, 7.696], [9.534, 1.0, 5.904], [1.792, 3.168, 7.825], [2.84, 7.321, 5.321], [8.152, 7.243, 8.519], [7.395, 0.229, 8.122], [2.162, 9.77, 5.435], [4.149, 7.168, 7.622], [7.429, 4.682, 5.639], [3.195, 5.057, 6.405], [1.643, 8.293, 5.818], [4.52, 1.57, 11.928], [5.078, 6.594, 10.061], [9.048, 9.944, 5.636], [7.467, 2.858, 7.552], [8.061, 7.715, 15.753], [5.68, 1.111, 9.73], [4.141, 10.493, 12.43], [4.41, 3.12, 7.549], [1.981, 0.748, 6.05], [4.631, 2.142, 10.389], [0.674, 1.749, 9.865], [7.733, 8.232, 9.694], [1.635, 2.46, 13.629], [7.337, 3.072, 5.944], [9.196, 7.953, 7.49], [1.437, 8.235, 7.415], [1.251, 9.624, 11.61], [5.72, 3.423, 18.031], [2.048, 8.382, 18.107], [2.182, 0.528, 23.334], [0.43, 6.927, 23.758], [2.094, 3.389, 18.012], [2.186, 9.775, 21.75], [7.358, 3.366, 20.077], [5.683, 9.782, 21.746], [9.182, 0.529, 23.332], [5.683, 7.255, 21.947], [9.132, 9.81, 19.569], [5.682, 0.532, 23.33], [7.352, 5.841, 19.404], [9.075, 3.206, 18.13], [5.682, 2.005, 21.94], [7.433, 1.978, 18.285], [7.434, 8.369, 22.23], [7.433, 4.487, 23.703], [5.682, 5.782, 23.335], [0.434, 3.114, 22.232], [3.934, 4.486, 23.706], [0.417, 3.351, 20.126], [5.876, 9.607, 19.54], [9.082, 4.652, 19.553], [3.614, 5.432, 15.851], [3.788, 5.847, 19.535], [0.368, 5.825, 19.904], [0.375, 0.385, 19.911], [0.433, 4.484, 23.703], [9.183, 7.25, 21.937], [0.401, 8.461, 20.112], [7.436, 6.929, 23.757], [7.46, 0.535, 19.673], [7.434, 3.119, 22.229], [2.183, 7.248, 21.944], [7.508, 8.568, 20.191], [3.932, 8.367, 22.234], [7.476, 6.835, 17.482], [7.433, 9.737, 23.705], [0.431, 9.734, 23.7], [5.509, 3.882, 14.241], [2.183, 1.998, 21.942], [3.978, 8.927, 20.044], [5.439, 6.001, 17.678], [3.931, 6.927, 23.762], [3.582, 6.96, 17.423], [9.184, 2.001, 21.942], [9.355, 5.877, 17.819], [3.911, 3.274, 20.003], [2.09, 4.719, 19.591], [3.932, 3.118, 22.232], [5.342, 4.405, 16.198], [5.248, 0.736, 18.405], [2.095, 9.705, 19.616], [2.182, 5.778, 23.335], [5.682, 4.533, 21.748], [3.932, 1.678, 23.758], [3.934, 9.736, 23.707], [3.864, 2.195, 18.199], [7.432, 1.679, 23.755], [9.18, 9.778, 21.747], [9.196, 8.427, 18.071], [5.607, 4.821, 19.59], [9.184, 4.527, 21.746], [0.433, 1.676, 23.761], [6.193, 8.539, 17.864], [0.301, 7.223, 18.467], [9.224, 0.625, 17.833], [9.182, 5.78, 23.329], [3.869, 8.098, 15.895], [0.434, 8.364, 22.229], [2.185, 4.526, 21.751], [6.518, 7.94, 11.357], [0.432, 1.929, 18.505], [7.104, 1.387, 16.378], [5.262, 10.058, 16.019], [7.185, 5.204, 16.056], [3.304, 6.936, 13.82], [7.683, 4.639, 13.848], [9.437, 8.074, 13.573], [4.008, 0.32, 13.995], [7.358, 9.602, 14.231], [9.864, 1.517, 14.563], [2.478, 0.761, 18.39], [1.321, 4.523, 15.89], [1.782, 5.943, 17.722], [4.034, 2.572, 16.179], [8.683, 0.164, 15.743], [2.939, 8.115, 9.637], [3.806, 2.518, 13.985]]}, "structure_after_r2SCAN": {"cell_angstrom": [10.5, 10.5, 29.0], "elements": "O O O O Si O O Si O Si O Si O O O O O Si Si O O Si Si Si O Si O O O Si O O O Si Si O O O Si O Si O O Si O Si O O Si O O O O O Si O O O O O O Si O Si Si O O O Si O O Si O O Hf O O O O O Hf O Hf Hf O O O Hf Hf O Hf Hf O O Hf Hf O O O O O O O O O Hf O O Hf Hf O O O O O O O Hf O O O Hf Hf Hf O Hf Hf O O O Hf O O O Hf O O O Hf O Hf O Hf O Y Y O Sr O Sr Sr O O O O O Sr O O Y O Y", "tags": "111010101100111010101010011111110101000001110000000000011001110011110001112212122212112122222111111122121221212212112121112111222212211221112122111111111111111111", "positions_angstrom": [[5.09, 3.648, 10.475], [9.863, 6.252, 11.617], [9.739, 2.571, 12.076], [5.884, 2.443, 5.51], [0.018, 1.592, 13.189], [0.564, 1.267, 5.425], [4.706, 9.034, 12.096], [8.22, 1.629, 8.31], [8.815, 5.919, 9.198], [4.179, 5.068, 10.437], [4.979, 0.571, 7.276], [3.121, 4.092, 7.693], [7.024, 6.74, 12.97], [0.962, 5.945, 13.78], [5.305, 9.067, 9.063], [8.508, 2.124, 5.271], [0.613, 9.177, 9.981], [9.2, 8.319, 5.888], [1.385, 8.07, 9.038], [8.0, 7.351, 5.282], [2.491, 10.206, 11.483], [5.835, 0.018, 8.529], [7.794, 7.846, 13.917], [1.862, 1.843, 8.788], [3.276, 1.653, 5.642], [4.358, 7.711, 9.089], [8.601, 2.146, 9.785], [3.296, 4.922, 9.071], [3.476, 5.226, 11.813], [0.085, 6.939, 12.926], [10.417, 4.163, 10.11], [0.82, 6.593, 9.398], [7.012, 6.582, 7.559], [10.133, 5.748, 10.092], [3.934, 6.487, 6.18], [1.052, 8.178, 12.397], [9.583, 1.3, 7.507], [5.411, 6.386, 5.486], [4.66, 1.943, 6.46], [0.157, 7.94, 5.238], [6.974, 6.236, 5.957], [0.13, 0.166, 12.337], [3.216, 1.919, 9.65], [9.983, 2.658, 10.477], [1.915, 0.639, 7.696], [9.534, 1.0, 5.904], [1.792, 3.168, 7.825], [2.84, 7.321, 5.321], [8.152, 7.243, 8.519], [7.395, 0.229, 8.122], [2.162, 9.77, 5.435], [4.149, 7.168, 7.622], [7.429, 4.682, 5.639], [3.195, 5.057, 6.405], [1.643, 8.293, 5.818], [4.439, 1.385, 11.853], [5.023, 6.563, 10.088], [9.048, 9.944, 5.636], [7.467, 2.858, 7.552], [7.415, 8.061, 15.441], [5.716, 1.097, 9.734], [3.846, 10.354, 12.339], [4.41, 3.12, 7.549], [1.981, 0.748, 6.05], [4.629, 2.092, 10.384], [0.68, 1.739, 9.875], [7.713, 8.211, 9.68], [1.374, 2.367, 13.614], [7.337, 3.072, 5.944], [9.196, 7.953, 7.49], [1.437, 8.235, 7.415], [1.011, 9.583, 11.532], [5.394, 3.252, 17.695], [1.644, 8.144, 17.753], [1.772, 0.282, 22.964], [0.02, 6.68, 23.388], [1.701, 3.142, 17.663], [1.776, 9.529, 21.38], [6.956, 3.154, 19.712], [5.273, 9.536, 21.376], [8.771, 0.283, 22.962], [5.272, 7.009, 21.577], [8.74, 9.563, 19.217], [5.272, 0.286, 22.96], [7.017, 5.65, 19.059], [8.656, 2.95, 17.758], [5.272, 1.759, 21.57], [7.016, 1.74, 17.961], [7.023, 8.123, 21.86], [7.023, 4.24, 23.333], [5.272, 5.535, 22.965], [0.024, 2.868, 21.862], [3.524, 4.24, 23.336], [0.004, 3.108, 19.73], [5.474, 9.43, 19.242], [8.714, 4.4, 19.171], [3.37, 5.24, 15.56], [3.4, 5.614, 19.172], [-0.022, 5.595, 19.554], [-0.015, 0.158, 19.509], [0.022, 4.238, 23.333], [8.773, 7.004, 21.567], [-0.013, 8.231, 19.734], [7.025, 6.683, 23.387], [7.102, 0.325, 19.361], [7.023, 2.872, 21.859], [1.772, 7.001, 21.574], [7.098, 8.344, 19.821], [3.521, 8.121, 21.864], [7.126, 6.768, 17.205], [7.023, 9.49, 23.335], [0.021, 9.488, 23.33], [5.364, 3.664, 14.019], [1.772, 1.751, 21.572], [3.572, 8.698, 19.673], [5.126, 5.847, 17.401], [3.52, 6.681, 23.392], [3.216, 6.731, 17.144], [8.774, 1.754, 21.572], [8.99, 5.635, 17.434], [3.515, 3.064, 19.651], [1.693, 4.482, 19.239], [3.522, 2.872, 21.862], [5.103, 4.298, 15.916], [4.898, 0.594, 18.13], [1.694, 9.476, 19.247], [1.772, 5.532, 22.965], [5.272, 4.287, 21.378], [3.522, 1.431, 23.388], [3.524, 9.49, 23.337], [3.478, 2.025, 17.885], [7.021, 1.433, 23.385], [8.77, 9.532, 21.377], [8.757, 8.147, 17.722], [5.273, 4.638, 19.264], [8.773, 4.281, 21.376], [0.022, 1.43, 23.391], [5.744, 8.38, 17.575], [-0.085, 6.967, 18.104], [8.818, 0.349, 17.469], [8.772, 5.534, 22.959], [3.51, 7.923, 15.662], [0.023, 8.118, 21.859], [1.775, 4.28, 21.381], [6.58, 8.276, 11.443], [0.034, 1.683, 18.092], [6.681, 1.118, 16.027], [4.738, 9.913, 15.887], [6.874, 5.313, 15.673], [3.25, 6.877, 13.564], [7.502, 4.38, 13.549], [9.396, 7.547, 13.839], [3.643, 0.219, 13.878], [7.543, 9.284, 13.255], [9.559, 1.383, 14.457], [2.148, 0.522, 18.023], [1.102, 4.246, 15.509], [1.416, 5.694, 17.379], [3.715, 2.463, 15.906], [8.268, -0.079, 15.44], [2.906, 8.12, 9.624], [3.572, 2.434, 13.777]]}, "run_times": ["melt and quench of 2 cells with the learned potential PET-MAD, 64 runs (162 atoms): 1,998 to 7,492 s each on 4 vCPUs (AMD EPYC, Intel Xeon).", "r²SCAN relaxation, 128 runs (162 atoms): 122 to 1,138 s each on 16 vCPUs (AMD EPYC, Intel Xeon).", "HSE06 single point, 4 runs (162 atoms): 464 to 1,174 s each on 16 vCPUs (AMD EPYC, Intel Xeon)."]}